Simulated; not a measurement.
{"formula": "Bi24V2O41", "space_group": "P222", "property": "refractive index and optical absorption", "method": {"name": "r²SCAN with spin–orbit coupling, by independent particles, with the shift that would give HSE06's gap without the coupling, and without excitons, local fields or phonons", "program": "dft", "known_error": "In our tests it missed 15 measured gaps of compounds of Tl, Pb or Bi by 0.4 eV on average, mostly too low, and eight refractive indices were 4% too high."}, "notes": ["Each transition is smeared by 0.1 eV, which limits how well an onset is placed.", "The onsets share the error of HSE06's gap. In our tests on 25 oxides of early transition metals to which it gave 2 to 4 eV, HSE06 missed the measured gap, mostly an edge of absorption, by 0.4 eV on average, and was usually too wide.", "The remaining notes are on the crystal's structure and ground state.", "With spin–orbit coupling a gap in r²SCAN is usually too narrow, so it needn't be nearer the real one than the gap without."], "caution": "The crystal's structure or ground state is in some doubt; see the notes after the results.", "values": {"refractive_index_at_long_wavelengths": 2.39, "electronic_permittivity": 5.7, "refractive_index_at_589_nm": 2.52, "refractive_index_at_589_nm_by_polarisation": {"along a": 2.51, "along b": 2.57, "along c": 2.48}, "birefringence_at_long_wavelengths": 0.054, "birefringence_at_589_nm": 0.085, "abbe_number": null, "onset_of_direct_absorption_at_1_per_μm_eV": 2.78, "onset_above_band_gap_eV": 0.27, "onset_of_direct_absorption_at_10_per_μm_eV": 3.68, "direct_absorption_at_589_nm_per_μm": 0, "efficiency_of_an_ideal_solar_cell_0.5_μm_thick_by_direct_absorption_percent": 7.3}, "structure": {"cell": {"a": 10.271, "b": 10.265, "c": 10.322}, "sites": [["Bi", "4u", 0.0288, 0.3191, 0.8233], ["Bi", "4u", 0.1763, 0.0274, 0.6769], ["Bi", "4u", 0.1788, 0.3234, 0.4719], ["Bi", "4u", 0.3217, 0.4812, 0.1696], ["Bi", "4u", 0.3359, 0.1663, 0.9817], ["Bi", "4u", 0.4745, 0.1791, 0.3214], ["V", "1a", 0, 0, 0], ["V", "1h", 0.5, 0.5, 0.5], ["O", "1b", 0.5, 0, 0], ["O", "4u", 0.0079, 0.2563, 0.3662], ["O", "4u", 0.0951, 0.0959, 0.0983], ["O", "4u", 0.1333, 0.4917, 0.7586], ["O", "4u", 0.2032, 0.2, 0.796], ["O", "4u", 0.2443, 0.1344, 0.5073], ["O", "4u", 0.2632, 0.3692, 0.0038], ["O", "4u", 0.2993, 0.2998, 0.2986], ["O", "4u", 0.3655, 0.0082, 0.2609], ["O", "4u", 0.4033, 0.402, 0.5946], ["O", "4u", 0.4962, 0.2479, 0.8679]], "relaxed_in": "r²SCAN", "starting_structure": "a calculated one from the Materials Project"}, "ground_state": {"method": "r²SCAN", "program": "dft", "energy_above_hull_meV_per_atom": 0, "magnetic_order": "none"}, "notes_on_the_results": {"notes": ["Every transition is moved up by 0.64 eV, which without the coupling would make the least direct gap 2.89 eV, as in HSE06. The coupling narrows r²SCAN's least direct gap by 0.37 eV, to 1.89 eV, which the shift makes 2.53 eV. It narrows r²SCAN's band gap by 0.29 eV, and the same change turns the 2.80 eV in HSE06 into 2.51 eV. The calculated cell is nearly 2 copies of a smaller one, whose bands it folds together, so the least direct gap here may be an indirect gap of that smaller cell.", "Some polarisation reaches 1 per μm at 2.70 eV, and at 2.99 eV all of them do, a spread of 0.29 eV. By axis, it is first reached at 2.96 eV along a, 2.70 eV along b and 2.99 eV along c.", "Up to 10 eV, the mean ε₂, smoothed by 0.1 eV, has a peak of 7.4 at 5.5 eV.", "The mean index rises by 0.1315 from 656 to 486 nm, for an Abbe number of 11.6, which doesn't count, since the crystal absorbs at or near those wavelengths.", "Sunlight (AM1.5G) offers 6.1 mA/cm² above the band gap of 2.51 eV, of which a film 500 nm thick on a mirror, with no reflection at its front, absorbs 3.6. With only the radiative loss of a perfect absorber with that gap, a film's efficiency would be 7.3%.", "Without the coupling, by the same functional and shift, absorption would reach 1 per μm at 3.29 eV, which is 0.49 eV above its band gap of 2.80 eV; the spread between polarisations would be 0.33 eV; the index at 589 nm would be 2.44; the Abbe number would be 16.9; a film's efficiency would be 2.5%.", "The remaining notes are on the crystal's structure and ground state.", "The ground state's band edges weren't searched for again with spin–orbit coupling, so its gap with that may be too wide.", "Without spin–orbit coupling, a wide gap in r²SCAN of an oxide of Bi is typically within about 10% of the measured edge of absorption."]}, "run_times": {"this_property": ["r²SCAN single point, 2 runs (67 atoms): 44 s (3×3×3 k-mesh) and 55 s (36 k-points) on 16 vCPUs (AMD EPYC).", "HSE06 single point with band energies (67 atoms, 4 k-points, bands at 5 k-points): 61 s on 32 vCPUs (AMD EPYC).", "r²SCAN+SOC single point with band energies (67 atoms, 3×3×3 k-mesh, with a search for the band edges over many further k-points): 3.4 min on 16 vCPUs (AMD EPYC).", "r²SCAN+SOC single point with independent-particle optics (67 atoms, 3×3×3 k-mesh, 6×6×6 k-mesh for the optics, 1,092 bands): 68 min on 16 vCPUs (AMD EPYC).", "r²SCAN single point with independent-particle optics, 2 runs (67 atoms, 3×3×3 k-mesh, 546 bands): 3.0 min (k·p interpolation between the k-points) and 11 min (6×6×6 k-mesh for the optics) on 16 vCPUs (AMD EPYC).", "Together these used 24 vCPU-hours."]}}